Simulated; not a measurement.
{"formula": "V5Co", "space_group": "Cmmm", "property": "electric field gradients and quadrupole couplings", "method": {"name": "r²SCAN", "program": "dft", "known_error": "In our tests on 74 crystals, none a known magnet or with a U, 83 quadrupole couplings lay typically 10% from the measured ones, but small ones can be far off, and in four salts with nearly degenerate d orbitals Fe's Mössbauer splittings were mostly 1.6 to 3 times too large."}, "notes": ["The gradients are for atoms at rest. Vzz is the tensor's principal value of largest size. A coupling is the size of eQVzz/h, for the isotope's tabulated quadrupole moment Q (Stone, IAEA, INDC(NDS)-0833, 2021). A site's number counts its element's sites in the structure's order.", "The gradients are those of the magnetic state, whose order, uneven filling of the orbitals or slight distortion can give a site a gradient or an asymmetry that the structure's symmetry forbids. Where it makes a site's atoms differ, the largest is given. An NQR line leaves out the hyperfine field of that order, which would split it.", "The remaining notes are on the crystal's structure and ground state.", "r²SCAN puts the magnetic metals Cr, Fe and Co too low in energy beside many of their compounds, so one that has been made can seem unstable, most of all where that element is among its competing phases.", "r²SCAN can give a metal moments that are too large, or that the real one lacks, and can choose the wrong order."], "caution": "Some of these results are doubtful; see the notes after them.", "structure": {"cell": {"a": 4.219, "b": 12.23, "c": 2.949}, "sites": [["V", "2a", 0, 0, 0], ["V", "4i", 0, 0.3349, 0], ["V", "4j", 0, 0.1651, 0.5], ["Co", "2c", 0.5, 0, 0.5]], "relaxed_in": "r²SCAN", "starting_structure": "a calculated one from the Alexandria database"}, "values": {"sites": {"V1": {"Vzz_1e21_V_per_m2": -0.97, "asymmetry": 0.68, "Vzz_axis": "along c", "isotope": "51V", "quadrupole_coupling_size_MHz": 1.21, "highest_NQR_line_MHz": 0.247}, "V2": {"Vzz_1e21_V_per_m2": 0.55, "asymmetry": 0.42, "Vzz_axis": "along b", "isotope": "51V", "quadrupole_coupling_size_MHz": 0.694, "highest_NQR_line_MHz": 0.146}, "V3": {"Vzz_1e21_V_per_m2": -1.79, "asymmetry": 0.47, "Vzz_axis": "along c", "isotope": "51V", "quadrupole_coupling_size_MHz": 2.25, "highest_NQR_line_MHz": 0.47}, "Co": {"Vzz_1e21_V_per_m2": 3.64, "asymmetry": 0.53, "isotope": "59Co", "quadrupole_coupling_size_MHz": 37.0, "highest_NQR_line_MHz": 7.7}}}, "ground_state": {"method": "r²SCAN", "program": "dft", "energy_above_hull_meV_per_atom": 30, "magnetic_order": "ferrimagnetic"}, "notes_on_the_results": {"notes": ["By Löwdin's projections, V1's d orbitals hold 4.02 electrons, and dxy + dx²−y² − (dxz + dyz)/2 − dz² is −0.03, with z along the axis of Vzz; V2's d orbitals hold 4.01 electrons, and dxy + dx²−y² − (dxz + dyz)/2 − dz² is +0.08, with z along the axis of Vzz; V3's d orbitals hold 4.08 electrons, and dxy + dx²−y² − (dxz + dyz)/2 − dz² is −0.02, with z along the axis of Vzz. These counts move charge from anions to cations, so they compare only between sites with like neighbours, and to about 0.03 electron. A positive imbalance makes Vzz more positive, but uneven p orbitals, which aren't counted, often outweigh it.", "At Co, a coarser mesh of k-points may change the gradient by up to a quarter, or by 0.04 × 10²¹ V/m² where it is small.", "The remaining notes are on the crystal's structure and ground state.", "Another structure of this formula, one from Alexandria in space group Cmmm too but with its atoms arranged differently, lies 8 meV per atom below the crystal."]}, "run_times": {"this_property": ["r²SCAN single point with electric field gradients, 2 runs (6 atoms, spin-polarised): 69 s (2,496 k-points) and 1.8 min (5,120 k-points) on 16 vCPUs.", "r²SCAN single point (6 atoms, 1,188 k-points, spin-polarised): 2.6 min on 4 vCPUs (Intel Xeon).", "Together these used 58 vCPU-minutes."]}}